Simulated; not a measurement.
{"formula": "Ca2ZnBi2", "space_group": "Cmc2_1", "property": "electronic permittivity and Born charges", "method": {"name": "HSE06 perturbation theory, with the ions held, on the structure from r²SCAN+rVV10", "program": "dft", "known_error": "In our tests of HSE06 on 19 crystals without moments, the electronic permittivity was typically 2% from the measured one, and at worst 35% too low."}, "notes": ["The structure's stability wasn't tested in HSE06.", "The remaining notes are on the crystal's structure and ground state.", "Without spin–orbit coupling, the gap in r²SCAN+rVV10 of a compound of Pb, Bi or Po can be far wider than the real one, as it is in PbTe and Bi₂Te₃.", "With spin–orbit coupling a gap in r²SCAN+rVV10 is usually too narrow, so it needn't be nearer the real one than the gap without."], "caution": "Some of these results are doubtful; see the notes after them.", "values": {"electronic_permittivity": null, "refractive_index": null, "principal_refractive_indices": null, "birefringence": null, "reflectance_below_the_gap": null, "electronic_polarisability_Å3_per_formula_unit": null, "electronic_permittivity_tensor": null, "born_charges_e": null}, "structure": {"cell": {"a": 4.629, "b": 17.256, "c": 7.296}, "sites": [["Ca", "4a", 0, 0.0162, 0], ["Ca", "4a", 0, 0.2028, 0.3004], ["Zn", "4a", 0, 0.4094, 0.1629], ["Bi", "4a", 0, 0.1697, 0.7613], ["Bi", "4a", 0, 0.429, 0.7758]], "relaxed_in": "r²SCAN+rVV10", "starting_structure": "a calculated one, made by putting other elements into a structure from the Materials Project or the Crystallography Open Database and relaxing it with the learned potential PET-OMat"}, "ground_state": {"method": "r²SCAN+rVV10", "program": "dft", "energy_above_hull_meV_per_atom": 8, "magnetic_order": "none"}, "notes_on_the_results": {"notes": ["The numbers that follow are only as calculated, and are too unsure to count as results. The response to a field didn't converge with the k-points of our usual mesh, and no finer one was run.", "Electronic permittivity ε∞, with the ions held: 12.68 along a, 12.65 along b and 13.14 along c, with a mean of 12.82. Well below the gap and above the vibrations, the mean gives a refractive index of 3.581, and the birefringence is 0.069.", "Born charges in e, as means over directions: Ca1 +1.83 (principal values +1.27, +1.93 and +2.29), Ca2 +2.68 (principal values +2.02, +2.45 and +3.56), Zn +1.77 (principal values +1.53, +1.55 and +2.22), Bi1 −3.20 (principal values −3.66, −3.35 and −2.59), Bi2 −3.08 (principal values −3.31, −3.30 and −2.62).", "Where the gap without exact exchange is narrow or closed, as it is here, HSE06's electronic permittivity can be far off.", "Spin–orbit coupling closes the gap in r²SCAN+rVV10, so these values, which leave it out, may be far off.", "The remaining notes are on the crystal's structure and ground state.", "Spin–orbit coupling takes the ground state's density of states at the Fermi level from 0.00 to 0.02 per eV per atom."]}, "run_times": {"this_property": ["HSE06 single point (10 atoms, 36 k-points): 34 s on 16 vCPUs (AMD EPYC).", "HSE06 DFPT permittivity and Born charges with their ground state (10 atoms, 36 k-points): 20 min on 32 vCPUs (AMD EPYC).", "Together these used 11 vCPU-hours."]}}